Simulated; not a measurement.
{"formula": "Ni2Pt8Cu", "space_group": "C2/m", "property": "relaxed structure and formation energy", "method": {"name": "r²SCAN", "program": "our DFT code", "known_error": "On magnetic metals in our tests, it missed measured formation enthalpies by 0.08 eV per atom and volumes by 2% on average. Its competing phases and elements may have used any of our builds. Put on one zero, their energies agreed within 0.13 meV per atom in nine of ten, but about one magnetic run in fifty ended in another state."}, "notes": ["A learned potential took the relaxation's first steps, and DFT finished it. No distortion of lower symmetry was looked for, except any that an order of spins or orbitals brings, so the crystal may be unstable against one.", "The values with spin–orbit coupling rest on a further run, with no atom moved and the spins started along c. All the others leave it out. In our tests on six compounds, our DFT code and VASP differed by 0.01 eV per atom on average in the coupling's effect on the formation energy.", "The hull is built from a list of measured and predicted phases of these elements, in the same method. Most of those were relaxed by a learned potential and then loosely by DFT, which in a few left the potential's cell as it was.", "In our tests the cohesive energies of 22 transition metals missed by 0.4 eV per atom on average, and a compound carries its elements' errors in proportion.", "The states at the Fermi level are averaged over about 0.1 eV.", "A label such as Pt1 counts that element's sites, in the structure's order.", "The formation energy is relative to ferromagnetic fcc Ni, fcc Pt and fcc Cu.", "Our list of phases has no other structure of this formula, so none was compared.", "r²SCAN can give a metal moments that are too large, or that the real one lacks, and can choose the wrong order."], "values": {"formation_energy_eV_per_atom": -0.096, "energy_above_hull_meV_per_atom": 26, "cohesive_energy_eV_per_atom": 5.43, "band_gap_eV": 0.0, "states_at_fermi_level_per_eV_per_atom": 0.85, "unenhanced_sommerfeld_coefficient_mJ_per_K2_per_mol_of_atoms": 2.0, "density_g_per_cm3": 18.4, "volume_Å3_per_atom": 14.29, "magnetic_order": "ferromagnetic", "kind_of_order_is_decided_in_this_method": true, "net_moment_μB_per_formula_unit": 3.81, "formation_energy_with_spin_orbit_eV_per_atom": -0.085, "band_gap_with_spin_orbit_eV": 0.0, "states_at_fermi_level_with_spin_orbit_per_eV_per_atom": 0.92, "dimensions_of_bonding": 3, "is_polar": false, "nearest_neighbours_Å": {"Ni–Pt": 2.62, "Pt–Cu": 2.68}, "neighbours": {"Ni": "10 Pt at 2.62 to 2.78 Å and 2 Ni at 2.76 Å [cuboctahedron]", "Pt1": "3 Ni at 2.66 Å, 8 Pt at 2.67 to 2.88 Å and 1 Cu at 2.75 Å [cuboctahedron]", "Pt2": "3 Ni (1 at 2.65 and 2 at 2.78 Å), 1 Cu at 2.68 Å and 8 Pt at 2.70 to 2.75 Å [cuboctahedron]", "Pt3": "3 Ni (1 at 2.62 and 2 at 2.66 Å), 7 Pt at 2.67 to 2.80 Å and 2 Cu at 2.78 Å [cuboctahedron]", "Pt4": "1 Ni at 2.71 Å, 9 Pt at 2.71 to 2.80 Å and 2 Cu at 2.73 Å [cuboctahedron]", "Cu": "12 Pt at 2.68 to 2.78 Å [cuboctahedron]"}, "shortest_distances_of_other_pairs_Å": {"Ni–Cu": 3.82, "Cu–Cu": 3.86}, "lowest_mixture_of_other_formulas": [{"formula": "Pt3Cu", "space_group": "Cmmm", "share_of_atoms": 0.364, "formation_energy_eV_per_atom": -0.141, "structure_is_from": "Alexandria"}, {"formula": "NiPt2", "space_group": "I4/mmm", "share_of_atoms": 0.364, "formation_energy_eV_per_atom": -0.125, "structure_is_from": "Alexandria"}, {"formula": "Ni2Pt7", "space_group": "P-31m", "share_of_atoms": 0.273, "formation_energy_eV_per_atom": -0.093, "structure_is_from": "Alexandria"}], "energy_above_that_mixture_meV_per_atom": 26}, "structure": {"cell": {"a": 13.859, "b": 3.86, "c": 6.115, "beta": 106.03}, "sites": [["Ni", "4i", 0.2734, 0, 0.3619], ["Pt", "4i", 0.0971, 0, 0.4568], ["Pt", "4i", 0.181, 0, 0.9209], ["Pt", "4i", 0.3584, 0, 0.8022], ["Pt", "4i", 0.4535, 0, 0.2701], ["Cu", "2a", 0, 0, 0]], "relaxed_in": "r²SCAN", "before_relaxation": {"source": "a calculated one from the Alexandria database", "space_group": "C2/m", "cell": {"a": 13.944, "b": 3.899, "c": 6.153, "beta": 105.82}, "sites": [["Ni", "4i", 0.2742, 0, 0.3642], ["Pt", "4i", 0.0973, 0, 0.4543], ["Pt", "4i", 0.1812, 0, 0.9164], ["Pt", "4i", 0.3598, 0, 0.8066], ["Pt", "4i", 0.4536, 0, 0.2707], ["Cu", "2a", 0, 0, 0]]}}, "run_times": {"relaxation_and_ground_state": ["The learned potential PET-OMat, first guess at the structure, which DFT may not use (11 atoms): 15 s on 4 vCPUs (AMD EPYC).", "Our DFT code, r²SCAN single point, 2 runs (11 atoms): 29 s (72 k-points, spin-polarised) and 29 s (336 k-points, light settings) on 4 vCPUs.", "Our DFT code, r²SCAN single point, 19 runs (spin-polarised): from 13 s (11 atoms, 336 k-points, light settings) to 2.1 min (44 atoms, 96 k-points, light settings) on 16 vCPUs, summing to 17 min.", "Our DFT code, r²SCAN relaxation, 2 runs (spin-polarised, 5 steps): 28 s (11 atoms, 240 k-points) and 1.7 min (22 atoms, 294 k-points) on 16 vCPUs (AMD EPYC).", "Our DFT code, r²SCAN single point with band energies (11 atoms, 588 k-points, bands at 404 k-points, spin-polarised): 60 s on 16 vCPUs (AMD EPYC).", "Our DFT code, r²SCAN single point with density of states (11 atoms, 135 k-points, 1,080-point k-mesh for the density of states, spin-polarised): 32 s on 16 vCPUs (AMD EPYC).", "Our DFT code, r²SCAN+SOC single point with density of states (11 atoms, 135 k-points, 1,080-point k-mesh for the density of states): 94 s on 16 vCPUs (AMD EPYC).", "Together these used 5.9 vCPU-hours."]}}